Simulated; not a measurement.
{"formula": "Hf2NbSn", "space_group": "P4/mmm", "property": "electric field gradients and quadrupole couplings", "method": {"name": "r²SCAN", "program": "dft", "known_error": "In our tests on 74 crystals, 83 quadrupole couplings of various elements lay typically 10% from the measured ones, and within 25% four times in five, though small ones can be far off."}, "notes": ["The gradients are for atoms at rest. Vzz is the tensor's principal value of largest size. A coupling is the size of eQVzz/h, for the isotope's tabulated quadrupole moment Q (Stone, IAEA, INDC(NDS)-0833, 2021).", "Spin–orbit coupling is left out, which can move the gradients at and beside Hf and Sn. In our tests it moved some heavy elements' by next to nothing, and Bi's in Bi₂Se₃ by over half."], "caution": "Some of these results are doubtful; see the notes after them.", "structure": {"cell": {"a": 3.603, "c": 6.39}, "sites": [["Hf", "2g", 0, 0, 0.2383], ["Nb", "1c", 0.5, 0.5, 0], ["Sn", "1d", 0.5, 0.5, 0.5]], "relaxed_in": "r²SCAN", "starting_structure": "a calculated one from the Open Quantum Materials Database"}, "values": {"sites": {"Hf": {"Vzz_1e21_V_per_m2": -2.26, "asymmetry": 0.0, "isotope": "177Hf", "quadrupole_coupling_size_MHz": 184, "highest_NQR_line_MHz": 39.4}, "Nb": {"Vzz_1e21_V_per_m2": 11.0, "asymmetry": 0.0, "Vzz_axis": "along c (towards a neighbouring Sn)", "isotope": "93Nb", "quadrupole_coupling_size_MHz": 84.8, "highest_NQR_line_MHz": 14.1}, "Sn": {"Vzz_1e21_V_per_m2": -4.38, "asymmetry": 0.0}}}, "ground_state": {"method": "r²SCAN", "program": "dft", "energy_above_hull_meV_per_atom": 6, "magnetic_order": "none"}, "notes_on_the_results": {"notes": ["By Löwdin's projections, Nb's d orbitals hold 4.45 electrons, and dxy + dx²−y² − (dxz + dyz)/2 − dz² is +0.13, with z along the axis of Vzz. These counts move charge from anions to cations, so they compare only between sites with like neighbours, and to about 0.03 electron. A positive imbalance makes Vzz more positive, but uneven p orbitals, which aren't counted, often outweigh it.", "At Hf and Sn, a coarser mesh of k-points may change the gradient by up to a quarter, or by 0.04 × 10²¹ V/m² where it is small."]}, "run_times": {"this_property": ["r²SCAN single point with electric field gradients (4 atoms, 11,616 k-points): 20 s on 16 vCPUs (AMD EPYC).", "r²SCAN single point with electric field gradients (4 atoms, 4,608 k-points): 30 s on 4 vCPUs (AMD EPYC).", "r²SCAN single point (4 atoms, 2,592 k-points): 24 s on 4 vCPUs (AMD EPYC).", "Together these used 8.9 vCPU-minutes."]}}